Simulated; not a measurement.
{"formula": "RbVO2(SO4)", "space_group": "P2_12_12_1", "property": "band gap under pressure", "method": {"name": "r²SCAN, from cells of slightly less and more volume with the shape and atoms relaxed, at 0 K", "program": "dft", "known_error": "In our tests of r²SCAN on nine mostly stiff crystals without moments, the gap's dE/d ln V was on average 1.0 eV from the measured one and its dE/dP 7 meV per GPa, though a soft crystal's error per GPa can be many times that."}, "notes": ["The remaining notes are on the crystal's structure and ground state.", "The gap in r²SCAN is typically 20 to 30% too narrow, by our tests."], "caution": "Some of these results are doubtful; see the notes after them.", "structure": {"cell": {"a": 5.52, "b": 8.927, "c": 10.956}, "sites": [["Rb", "4a", -0.0065, 0.1887, 0.3481], ["V", "4a", 0.0391, 0.1517, 0.9433], ["S", "4a", 0.0193, 0.5487, 0.7849], ["O", "4a", 0.047, 0.3891, 0.8029], ["O", "4a", 0.0335, 0.6387, 0.894], ["O", "4a", 0.0401, 0.9996, 0.0181], ["O", "4a", 0.1763, 0.7625, 0.4836], ["O", "4a", 0.2024, 0.6028, 0.6893], ["O", "4a", 0.2107, 0.0823, 0.7872]], "relaxed_in": "r²SCAN", "starting_structure": "a calculated one from the Materials Project"}, "values": {"gap_slope_with_pressure_meV_per_GPa": 32.1, "gap_slope_with_log_volume_eV": -0.85, "least_direct_gap_slope_with_log_volume_eV": -0.85, "hydrostatic_bulk_modulus_GPa": 26.5}, "ground_state": {"method": "r²SCAN", "program": "dft", "energy_above_hull_meV_per_atom": 0, "band_gap_eV": 1.95, "magnetic_order": "none"}, "notes_on_the_results": {"notes": ["With 2% less and more volume (steps of 0.02 in ln V), and the shape and atoms relaxed, the pressure changes by +0.58 and −0.48 GPa, which is a bulk modulus of 26.5 GPa. Each 1% of volume changes a by 0.17%, b by 0.54% and c by 0.29%.", "The r²SCAN gap changes by +20 meV when squeezed and by −15 meV when stretched, so dE/d ln V is −0.85 eV and dE/dP is 32.1 meV per GPa.", "The gap stays direct, so the least direct gap has nearly the same slope.", "A slope of under 1 eV in the volume is within the method's error, so even its sign is unsure."]}, "run_times": {"this_property": ["r²SCAN relaxation in a fixed cell, 8 runs (36 atoms, 90 k-points): from 45 s (5 steps) to 1.8 min (7 steps) on 16 vCPUs (AMD EPYC), summing to 10 min.", "r²SCAN single point with band energies, 3 runs (36 atoms, bands at 15 k-points): from 13 s (16 k-points) to 15 s (24 k-points) on 16 vCPUs (AMD EPYC), summing to 42 s.", "Together these used 3.0 vCPU-hours."]}}